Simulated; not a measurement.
{"step": "Rh(MeCp)(chd)* → Rh(cyclo[CH2CHCHCHCHCH])(MeCp)* + H*", "abbreviations": {"MeCp": "methylcyclopentadienyl, C6H7", "chd": "1,3-cyclohexadiene, C6H8"}, "face": "Rh(100)", "about": "Part of a network of reactions for the thermal atomic layer deposition of Rh on itself. The slab was cut from the crystal at rev-vdW-DF2's lattice (a = 3.811 Å), and is 7.6 Å thick, with its lowest 60% of atoms held. In rev-vdW-DF2 its surface energy is 14% above that of the lowest face that was tried, (111). In rev-vdW-DF2's tests of this slab with Cl, CO and an adatom, a finer k-mesh than the energies' moved an energy of adsorption by up to 0.01 eV (0.6%), a wider cell (where the site was the same) by 0.007 eV (0.4%), and more held layers by 0.02 eV (1.1%), where the percentages are of those energies' mean size.", "method": "Plane-wave PAW DFT in our DFT code. rev-vdW-DF2 made the structures and vibrations, from starts that learned potentials proposed, and r²SCAN+rVV10, optB88-vdW and RPBE are single points on those structures. optB88-vdW is close kin to rev-vdW-DF2, so their agreement shows little, and RPBE has no dispersion, so it binds large fragments too weakly. A star marks what is adsorbed. Each fragment is alone in its cell on a clean face, where a film that grows is crowded and rough. Energies are electronic, with no zero-point energy unless they say so. The slab is Rh125, with its lowest 75 atoms held, in a cell of 1.82 nm² by 27.5 Å, with a dipole correction. Its k-mesh is 2×2 shifted for structures and 3×3 shifted for energies, which are extrapolated from a Gaussian smearing of 0.2 eV. Each energy had a search for lower electronic states. rev-vdW-DF2's also tested for a magnet, and the other methods have spin only where it found one. Wavenumbers are with the slab held still, so by the reduced mass the stretch of a bond to one of its atoms is too low, by up to about half where that atom is much the lighter. Reactants and products are each at their lowest found, and apart, from runs that aren't among those timed here. For a metal complex that any cycle doses, a whole silane, H2, O2, O3 and N2O, that is only among the forms in which it lands from the gas. Free molecules and solids were relaxed in rev-vdW-DF2 too, in cells and meshes of their own, and each method has one cutoff for them and the slab. Atoms count as bonded within 1.22 times the sum of their covalent radii plus 0.1 Å, and hollows of different stacking aren't told apart.", "search": "The learned potential PET-MAD began 18 scans and 40 guesses with the bonds half made, and refined the lowest, which it also tried at 24 other places. Another learned potential climbed from 32 copies of the lowest tops. DFT tried 4 of the lowest paths, and a lower one may exist. Moves between sites and conformers are taken to be faster than the step. One calculator jumped between all these structures, which is the likely cause of any warning on its trajectory's energy.", "known_errors": ["Against 15 barriers of small molecules on Ru, Rh, Ir and NiAl, derived from measurements (three are those of functionals that match molecular beams, one of them RPBE), the mean absolute error was 0.41 eV (46% of the mean size) in rev-vdW-DF2, 0.50 (55%) in r²SCAN+rVV10, 0.35 (39%) in optB88-vdW and 0.16 (18%) in RPBE. On average rev-vdW-DF2 put the 7 from the gas 0.56 eV (77%) too low, the 5 splittings on the surface 0.29 eV (31%) too low and the 3 recombinations 0.28 eV (22%) too high. In rev-vdW-DF2, 29 differences between them of over 0.2 eV (0.87 on average) were 58% off, and 86% had the right sign. So rev-vdW-DF2 missed our pass mark (0.2 eV and 25%, with differences under 50% off and 85% right in sign). RPBE met it. Trends between faces are barely tested. No measured case had a halogen, a precursor or a large ligand, or was on Mo or a silicide.", "In all 26 whole reactions that were checked against tabulated enthalpies (of metal halides, carbonyls and RuO₄), all four methods put the way from the gaseous precursor to the film too far uphill, by a mean 1.6 to 1.9 eV a molecule (47% to 57% of the mean size). Their spread doesn't show this error, and how it's shared among the steps is unknown.", "A random 162 steps were searched again on PET-MAD alone, about three times as hard and from another seed. In rev-vdW-DF2 its top was over 0.1 eV lower (about 14% of a typical barrier) in 24, and that much higher in 11. Only 10 of the lower ones were converged saddles that lead to the products, and those were at most 0.5 eV lower.", "As a test of the program alone, VASP made r²SCAN+rVV10 single points on the same structures for 1099 steps of smaller fragments without spin. Its barriers differed from our DFT code's by a mean 0.004 eV (0.6% of their mean size), and by at most 0.03."], "outcome": "The top is a saddle that was converged on DFT's forces, with a negative curvature along its mode. DFT relaxations from its two sides gave the structures before and after it. Those could stop at 0.05 eV/Å, so either may be a shelf and no true minimum.", "top_above_the_reactants_eV": {"rev-vdW-DF2": 0.85, "r²SCAN+rVV10": 0.86, "optB88-vdW": 0.91, "RPBE": 0.96, "range": "0.11 eV, 12% of their mean size (0.06 eV without RPBE)"}, "top_above_the_free_molecule_eV": {"rev-vdW-DF2": -0.9, "r²SCAN+rVV10": -1.33, "optB88-vdW": -0.83, "RPBE": 1.13, "range": "2.46 eV, 235% of their mean size (0.50 eV without RPBE)", "signs": "differ, but only by RPBE's"}, "reaction_energy_eV": {"rev-vdW-DF2": -3.05, "r²SCAN+rVV10": -3.41, "optB88-vdW": -2.95, "RPBE": -1.76, "range": "1.65 eV, 59% of their mean size (0.46 eV without RPBE)", "signs": "agree"}, "rates": {"about": "By transition-state theory, at kT/h over the highest in free energy of the top and the two sides, with no tunnelling, diffusion or count of equivalent paths. Where two fragments meet, a constant is per site, and is to be multiplied by both coverages. The adsorbate's atoms vibrate harmonically on a rigid slab, with imaginary modes and those under 50 cm⁻¹ raised to that, which understates the entropy of what is loosely bound.", "°C": [200, 300, 400], "forward": {"rev-vdW-DF2_zero_point_change_to_the_top_eV": -0.15, "rev-vdW-DF2_prefactor_over_the_top_at_300_°C_per_s": "2.5e+12", "log10_rate_constant_per_s": {"rev-vdW-DF2": [5.0, 6.3, 7.2], "r²SCAN+rVV10": [4.8, 6.2, 7.1], "optB88-vdW": [4.4, 5.8, 6.8], "RPBE": [3.8, 5.4, 6.4], "range": [1.2, 0.9, 0.8], "range_without_RPBE": [0.6, 0.5, 0.4]}}, "backward": {"rev-vdW-DF2_zero_point_change_to_the_top_eV": 0.04, "rev-vdW-DF2_prefactor_over_the_top_at_300_°C_per_s": "7.2e+13", "log10_rate_constant_per_s": {"rev-vdW-DF2": [-28.1, -20.8, -15.6], "r²SCAN+rVV10": [-32.1, -24.1, -18.4], "optB88-vdW": [-27.7, -20.4, -15.3], "RPBE": [-15.5, -10.4, -6.7], "range": [16.6, 13.7, 11.7], "range_without_RPBE": [4.4, 3.7, 3.1]}}, "from_the_gas": {"about": "Of an ideal gas that is trapped at every collision, and then either leaves or takes this step, on 15 sites a nm².", "collisions_per_site_and_s_at_10_Pa": [5000.0, 4500.0, 4200.0], "log10_chance_per_collision": {"rev-vdW-DF2": [0.0, 0.0, 0.0], "r²SCAN+rVV10": [0.0, 0.0, 0.0], "optB88-vdW": [0.0, 0.0, 0.0], "RPBE": [-15.3, -13.4, -12.1], "range": [15.3, 13.4, 12.1], "range_without_RPBE": [0.0, 0.0, 0.0]}}}, "in_rev-vdW-DF2": {"apart": {"Rh(MeCp)(chd)*": "C to 1 Rh (×5)", "Rh(cyclo[CH2CHCHCHCHCH])(MeCp)*": "Rh to 4 Rh; C to 1 Rh (×8)", "H*": "H to 2 Rh"}, "along_the_path": {"before": {"eV_against_the_top_on_the_structures_mesh": -0.35, "parting_C21–H23_Å": 1.14, "bonded": "C to 1 Rh; C to 2 Rh; H to 1 Rh"}, "top": {"eV_against_the_top_on_the_structures_mesh": 0.0, "parting_C21–H23_Å": 1.42, "bonded": "C to 1 Rh (×2); C to 2 Rh; H to 1 Rh (×2)"}, "after": {"eV_against_the_top_on_the_structures_mesh": -0.77, "parting_C21–H23_Å": 3.31, "bonded": "C to 1 Rh (×2); C to 2 Rh; H to 1 Rh; H to 2 Rh"}}, "at_the_top": {"bonds_to_the_slab_Å": {"C15–Rh(s)": [2.28], "C17–Rh(s)": [2.29, 2.3], "H18–Rh(s)": [1.85], "C21–Rh(s)": [2.3], "H23–Rh(s)": [1.69]}, "own_bonds_Å": {"Rh1–C6": 2.28, "C2–C6": 1.49, "Rh1–C7": 2.2, "C6–C7": 1.43, "Rh1–C9": 2.19, "C7–C9": 1.44, "Rh1–C11": 2.2, "C9–C11": 1.43, "Rh1–C13": 2.26, "C6–C13": 1.43, "C11–C13": 1.43, "Rh1–C15": 2.17, "Rh1–C17": 2.16, "C15–C17": 1.5, "C17–H18": 1.17, "Rh1–C19": 2.18, "C17–C19": 1.47, "C19–C21": 1.49, "C21–C24": 1.54, "Rh1–C27": 2.16, "C15–C27": 1.44, "C24–C27": 1.51}, "bader_charge_e": 0.07, "bader_charges_e": {"Rh1": 0.5, "C2": 0.04, "C6": -0.05, "C7": -0.1, "C9": -0.1, "C11": -0.09, "C13": -0.09, "C15": -0.16, "C17": -0.23, "C19": -0.12, "C21": -0.07, "C24": 0.05, "C27": -0.08}, "work_function_eV": {"clean": 5.37, "with_it": 4.21}, "d_band_centre_of_the_bonded_atoms_when_clean_eV": -1.69, "largest_move_of_a_slab_atom_Å": 0.13, "wavenumbers_cm-1": "757i 25 35 41 59 73 94 111 129 154 200 210 251 300 318 337 357 361 385 415 443 491 545 561 572 580 582 614 760 785 793 802 808 816 830 850 861 871 873 908 913 936 943 959 1009 1012 1028 1039 1076 1091 1113 1152 1162 1199 1215 1219 1228 1278 1303 1322 1327 1349 1363 1369 1373 1397 1424 1440 1461 1711 2232 2689 2866 2930 2945 2960 2985 3004 3031 3049 3126 3133 3145 3157", "structure_Å": "Rh1 0.00 0.00 3.99; C2 2.99 -1.54 4.08; H3 3.80 -1.89 4.74; H4 2.63 -2.42 3.51; H5 3.43 -0.84 3.35; C6 1.89 -0.91 4.87; C7 1.78 0.49 5.19; H8 2.48 1.26 4.89; C9 0.59 0.69 5.98; H10 0.26 1.63 6.41; C11 -0.05 -0.59 6.10; H12 -0.98 -0.78 6.63; C13 0.75 -1.56 5.43; H14 0.53 -2.62 5.34; C15 -1.25 -0.75 2.38; H16 -1.29 -1.84 2.43; C17 -0.04 -0.05 1.82; H18 0.95 -0.67 1.85; C19 0.04 1.35 2.27; H20 1.03 1.85 2.23; C21 -1.17 2.22 2.36; H22 -0.90 3.09 2.97; H23 -1.51 3.22 1.41; C24 -2.40 1.49 2.93; H25 -3.26 1.52 2.22; H26 -2.75 2.01 3.84; C27 -2.04 0.07 3.27; H28 -2.78 -0.47 3.87; Rh(s) -1.48 -0.55 0.11; Rh(s) 1.32 -0.56 0.04; Rh(s) -1.44 2.18 0.08"}}, "notes": ["Rh(MeCp)(chd)* is taken as it lands from the gas, with no full bond from its Rh to the slab. A form with one may be much lower, and may be the one in which it lands on another face.", "Whatever has over nine atoms other than H is in a wider cell than the rest. Each energy is taken against its own cell's clean slab.", "In RPBE the reactant lies above the free molecule at this structure, so that method's rates here mean little."], "run_times": ["a search for a fragment's poses with the learned potential PET-MAD (153 atoms): 1,445 s on 16 vCPUs (Intel Xeon).", "a search for a step's saddles with the learned potential PET-MAD (153 atoms): 4,187 s on 16 vCPUs (AMD EPYC).", "rev-vdW-DF2 search for a saddle and its ends in our DFT code, with the learned potential PET-MAD choosing the steps, 2 runs (153 atoms): 1,821 to 10,924 s each on 16 vCPUs (AMD EPYC).", "rev-vdW-DF2 relaxation of a slab in our DFT code (125 atoms): 209 s on 16 vCPUs (Intel Xeon).", "a run of our DFT code that needed more memory, 2 runs (125 to 153 atoms): 359 to 1,071 s each on 16 vCPUs (AMD EPYC, Intel Xeon).", "rev-vdW-DF2 single point on a slab in our DFT code, with a search for lower electronic states, 2 runs (125 to 153 atoms): 936 to 957 s each on 32 vCPUs (Intel Xeon).", "r²SCAN+rVV10 single point on a slab in our DFT code, with a search for lower electronic states, 2 runs (125 to 153 atoms): 551 to 1,027 s each on 16 vCPUs (Intel Xeon).", "optB88-vdW single point on a slab in our DFT code, with a search for lower electronic states, 2 runs (125 to 153 atoms): 208 to 224 s each on 16 vCPUs (AMD EPYC).", "RPBE single point on a slab in our DFT code, with a search for lower electronic states, 2 runs (125 to 153 atoms): 101 to 156 s each on 16 vCPUs (AMD EPYC).", "rev-vdW-DF2 single point on a slab in our DFT code, with a search for lower electronic states (125 atoms): 273 s on 16 vCPUs (Intel Xeon).", "searches for saddles and their ends with a learned potential, and not DFT (153 atoms): 27 s on one shared H100.", "rev-vdW-DF2 force constants of an adsorbate by finite differences in our DFT code, 5 runs (153 atoms): 1,522 to 2,961 s each on 16 vCPUs (AMD EPYC, Intel Xeon)."]}